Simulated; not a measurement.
{"formula": "GaN", "space_group": "P6_3mc", "property": "point defect", "of": {"defect": "Sn on Ga's site"}, "method": {"name": "HSE06 supercell at one k-point, with the atoms relaxed from where r²SCAN left them after a search in PBEsol, and corrected for its size, with r²SCAN's changes of energy in a larger supercell of 140 atoms", "program": "VASP 6.6.1, with our DFT code for the band gap and the permittivities, and pydefect 0.10.1 for the correction", "known_error": "Twenty donors' levels were 0.13 eV from measured ones on average, but the eight deeper than 0.1 eV were 0.3 off and the worst 1.2; those tests had no larger supercell and no relaxation in the hybrid."}, "notes": ["Charges from +1 to −1 were calculated, in a supercell of 72 atoms whose images lie 9.5 Å apart. There, at one mean-value k-point, away from Γ, VASP relaxed eight defect structures with PBEsol, and then, with r²SCAN, the best at each charge that the defect held. A relaxation stops, often at its first step in the second functional, once it is predicted to gain under 4 meV more in the first or 8 meV in the second, and that gain is counted. One that runs out of steps may have up to 50 meV left. The size correction (after Kumagai and Oba) uses a static permittivity of 9.6 to 10.6 by axis.", "A DX centre isn't ruled out, since the search has missed that deep state of charge −1 in other such donors. Only the nearest neighbours are listed, so longer bonds may be left out.", "The remaining notes are on the crystal's structure and ground state.", "The gap in r²SCAN is typically 20 to 30% too narrow, by our tests."], "caution": "Some of these results are doubtful; see the notes after them.", "values": {"host_band_gap_eV": 3.2, "stable_charges": [1, 0], "further_charges_may_be_stable": true, "transition_levels": [{"charges": "+1/0", "above_valence_band_eV": 3.17, "below_conduction_band_eV": 0.03, "kind": "shallow donor"}]}, "structure": {"cell": {"a": 3.183, "c": 5.183}, "sites": [["Ga", "2b", "1/3", "2/3", 0], ["N", "2b", "1/3", "2/3", 0.3768]], "relaxed_in": "r²SCAN", "starting_structure": "a calculated one from the Materials Project"}, "ground_state": {"method": "r²SCAN", "program": "our DFT code", "energy_above_hull_meV_per_atom": 0, "magnetic_order": "none"}, "notes_on_the_results": {"notes": ["VASP then relaxed the perfect cell and two of the defect's structures in HSE06, on the same lattice. The perfect cell's atoms hardly moved. The valence-band top is the perfect cell's highest level, moved by r²SCAN's step from its k-point to the true top, and the gap of 3.2 eV is HSE06's by our DFT code.", "With r²SCAN, VASP also relaxed the states that are stable or nearly so in a larger supercell, of 140 atoms whose images lie 12.2 Å apart, and corrected them likewise. That changed their energies by −0.03 eV at +1. HSE06 wasn't run in that cell, and its energies at those charges are given the same changes.", "As the Fermi level rises through the gap, the defect's charge goes from +1 to 0. (+1/0) is shallow: no deeper state of its electron was found, and a hydrogen-like model with a calculated band mass of 0.19 free-electron masses binds it by roughly 0.027 eV. No negative state was found to be stable in the gap.", "Counting from the valence-band top, the study from r²SCAN's energies, in the same gap, has (+1/0) shallow, about 0.027 eV from the conduction-band bottom by a hydrogen-like model.", "At a charge of +1, it has 4 N at 2.03 Å, where Ga had 4 N at 1.95 Å.", "The defect's own relaxation in HSE06 gained 0.00 eV at +1 and 0.01 eV at 0.", "A shallow level's depth isn't the hybrid's own, since the model takes its mass and permittivity from the study in r²SCAN. HSE06 often makes so wide a gap too narrow, by a few tenths of an eV or, in the widest, by over 2 eV, so levels may lie further from one edge or both than is given, and one just inside the true gap may be missed."]}, "run_times": {"this_property": ["Our DFT code, r²SCAN single point (4 atoms, 245 k-points): 5 s on 4 vCPUs (AMD EPYC).", "Our DFT code, HSE06 single point (4 atoms, 245 k-points): 9 s on 16 vCPUs (AMD EPYC).", "Our DFT code, r²SCAN single point with band energies (4 atoms, 486 k-points, bands at 4 k-points): 3 s on 4 vCPUs (AMD EPYC).", "Our DFT code, r²SCAN DFPT Γ-point phonons, permittivity and Born charges with their ground state (4 atoms, 486 k-points, 486-point k-mesh for the density and further k-points of its own for the field's response): 17 s on 4 vCPUs (AMD EPYC).", "pydefect, finite-size charge corrections, 10 runs: 2 s each on 4 vCPUs (AMD EPYC), summing to 20 s.", "Its runs, timed or not, include those on the perfect crystal, and the semilocal search for the defect's structures."]}}